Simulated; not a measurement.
{"formula": "PuHfCl6", "space_group": "C2/m", "property": "orbital make-up of the electronic states", "method": {"name": "r²SCAN+rVV10, with Löwdin's projections of the states", "program": "our DFT code", "known_error": "In our tests on 61 crystals, our DFT code and VASP agreed within 0.05 eV on a centre and 1 point on a share nine times in ten, but another choice of orbitals often changes a share by 10 to 60% of itself, and typically moves a centre by 0.1 eV, or by 0.3 for an early metal's d and 0.7 for a metal's p."}, "notes": ["Our DFT code projects the states on free atoms' orbitals, made orthogonal by Löwdin's method, and our own script averages over energy, so counts and shares are approximate.", "A shell's centre is the mean energy of the middle 80% of its filled states, over all its element's atoms, and its marks are the means around their 10% and 90% points. Its count includes its share of the bonds, so a formally empty shell has one too.", "Energies are from the Fermi level, and states are counted down to −12 eV, or −17 for Pu 6d, Hf 5d and Cl 3p. A shell may have gaps between its marks, so its centre is a mean and needn't be a level. Weight in a distant band can pull a mark far out, and the centre too.", "In reality the 5f states of Pu are much changed by spin–orbit coupling and by correlation, which are left out, so their figures are only a rough guide.", "Densities of states are of both spins, and are converged to about 5%, except beside narrow peaks and in dips. Those at the Fermi level are averaged over about 0.1 eV, so beside a steep edge they take in its tail.", "The rest of the states lies in shells that aren't named, such as most elements' outer s, or in no orbital, as between the atoms. Most metals' empty p shells aren't projected on, so their neighbours' counts and shares take in part of that weight.", "The d shell of Pu is wide enough to take in part of the neighbours' states, so its weight in the filled states and at the Fermi level can be too high.", "These states are calculated without spin–orbit coupling, which would split Hf 5d.", "The remaining notes are on the crystal's structure and ground state.", "A partly filled 5f shell has several states in r²SCAN, and a calculation can end in one that is up to 0.1 eV per atom above the lowest, with another gap and another ranking of the magnetic orders. In our tests, r²SCAN's volumes for metals with moments on plutonium ran from 6% too small to 10% too large.", "The ground state's moments on plutonium are the spins alone, without the orbital moments that spin–orbit coupling brings. The real moments on plutonium, and their order, may be quite different, and in many such metals they vanish.", "DFT can miss strong correlation in the 5f bands of plutonium, so the real states at the Fermi level may be quite different.", "Without a U, r²SCAN+rVV10 can turn an insulating oxide or halide with moments into a metal.", "r²SCAN+rVV10 can give a metal moments that are too large, or that the real one lacks, and can choose the wrong order."], "caution": "The crystal's structure or ground state is in some doubt; see the notes after the results.", "structure": {"cell": {"a": 6.635, "b": 10.734, "c": 6.429, "beta": 106.89}, "sites": [["Pu", "2a", 0, 0, 0], ["Hf", "2d", 0, 0.5, 0.5], ["Cl", "4i", 0.2461, 0, 0.712], ["Cl", "8j", 0.206, 0.3356, 0.7417]], "relaxed_in": "r²SCAN+rVV10", "starting_structure": "a calculated one from the Alexandria database"}, "values": {"filled_shells": {"Pu 6d": {"electrons_per_atom": 1.1, "centre_eV": -5.93, "lower_mark_eV": -7.1, "upper_mark_eV": -4.1}, "Pu 5f": {"electrons_per_atom": 5.7, "centre_eV": -0.81, "lower_mark_eV": -1.8, "upper_mark_eV": -0.3}, "Hf 5d": {"electrons_per_atom": 2.1, "centre_eV": -5.79, "lower_mark_eV": -6.9, "upper_mark_eV": -0.8}, "Cl 3p": {"electrons_per_atom": 5.3, "centre_eV": -5.51, "lower_mark_eV": -6.8, "upper_mark_eV": -4.4}}, "states_at_the_fermi_level_per_eV_per_atom": 0.2, "mean_states_per_eV_per_atom_in_ranges_from_the_fermi_level": {"−1.5 to 0 eV": 0.5, "−0.3 to 0 eV": 0.4, "0 to 0.3 eV": 0.19, "0 to 1.5 eV": 0.58}, "shares_at_the_fermi_level_percent": {"Pu 5f": 62, "Hf 5d": 23, "Cl 3p": 6, "Pu 6d": 5, "the rest": 4}, "states_at_the_fermi_level_per_eV_per_atom_of_its_element": {"Pu 6d": 0.077, "Pu 5f": 0.96, "Hf 5d": 0.37, "Cl 3p": 0.016}}, "ground_state": {"method": "r²SCAN+rVV10", "program": "our DFT code", "energy_above_hull_meV_per_atom": 66, "magnetic_order": "ferromagnetic", "kind_of_order_is_decided_in_this_method": false}, "notes_on_the_results": {"notes": ["Within 1.5 eV of the Fermi level the density of states, per eV and atom and averaged over about 0.1 eV, is highest (1.65) at +0.90 eV. It stays above half of that from +0.53 to +1.03 eV. Within 1.5 eV of the Fermi level it is lowest (0.000) at +1.45 eV.", "The remaining notes are on the crystal's structure and ground state.", "The magnetic order is undecided, since the lowest states are too close to rank with confidence."]}, "run_times": {"this_property": ["Our DFT code, r²SCAN+rVV10 single point with density of states (8 atoms, 294 k-points, 1,584-point k-mesh for the density of states, spin-polarised): 2.1 min on 16 vCPUs (Intel Xeon)."]}}